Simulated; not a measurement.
{"formula": "BaMnBr5", "space_group": "C2/c", "property": "orbital make-up of the electronic states", "method": {"name": "r²SCAN+U+rVV10 (U = 1.7 eV on Mn), with Löwdin's projections of the states", "program": "our DFT code", "known_error": "In our tests on eleven compounds of Cr to Ni, VASP's U, which acts on other orbitals than our DFT code's, gave the d states 1 to 9 points more of the valence edge, in one made the lowest empty state another band's, and moved the d states' centre up by up to 0.4 eV and the anion's p down by up to 0.6 in the five where those were compared, while another choice of orbitals often changes a share by 10 to 60% of itself."}, "notes": ["Our DFT code projects the states on free atoms' orbitals, made orthogonal by Löwdin's method, and our own script averages over energy, so counts and shares are approximate.", "A shell's centre is the mean energy of the middle 80% of its filled states, over all its element's atoms, and its marks are the means around their 10% and 90% points. Its count includes its share of the bonds, so a formally empty shell has one too.", "Energies are from the valence-band top, and states are counted down to −12 eV, or −17 for Ba 5p and Br 4p. A shell may have gaps between its marks, so its centre is a mean and needn't be a level. Weight in a distant band can pull a mark far out, and the centre too.", "The U lowers the filled states of the shell that it acts on and raises the empty ones, so these figures depend on its size.", "The shares of the highest filled and the lowest empty state are means over any states that are degenerate with them. Those within 0.3 eV can differ, since a flatter band nearby can outweigh that state.", "The rest of the states lies in shells that aren't named, such as most elements' outer s, or in no orbital, as between the atoms. Most metals' empty p shells aren't projected on, so their neighbours' counts and shares take in part of that weight.", "The empty d shell of Ba is projected on for the shares, and not for the counts.", "The d shell of Ba is wide enough to take in part of the neighbours' states, so its weight in the filled states can be too high.", "These states are calculated without spin–orbit coupling, which would split Ba 5p and Br 4p.", "The remaining notes are on the crystal's structure and ground state.", "In our tests on five chlorides and bromides, the gap in r²SCAN with a U was up to 1.5 eV too narrow.", "r²SCAN+U+rVV10 can choose the wrong magnetic order, or give one to a crystal that really has none."], "caution": "The crystal's structure or ground state is in some doubt; see the notes after the results.", "structure": {"cell": {"a": 11.544, "b": 6.795, "c": 11.712, "beta": 116.26}, "sites": [["Ba", "4e", 0, 0.4696, 0.25], ["Mn", "4a", 0, 0, 0], ["Br", "4e", 0, 0.9623, 0.25], ["Br", "8f", 0.1246, 0.3071, 0.5468], ["Br", "8f", 0.198, 0.1893, 0.1177]], "relaxed_in": "r²SCAN+U+rVV10 (U = 1.7 eV on Mn)", "starting_structure": "a calculated one from the Alexandria database"}, "values": {"filled_shells": {"Ba 5p": {"electrons_per_atom": 6.0, "centre_eV": -12.13, "lower_mark_eV": -12.3, "upper_mark_eV": -12.0}, "Mn 3d": {"electrons_per_atom": 5.2, "centre_eV": -3.89, "lower_mark_eV": -4.6, "upper_mark_eV": -1.7}, "Br 4p": {"electrons_per_atom": 5.6, "centre_eV": -1.86, "lower_mark_eV": -3.7, "upper_mark_eV": -0.5}}, "shares_within_0.3_eV_of_the_valence_band_top_percent": {"Br 4p": 96, "Mn 3d": 2, "Ba 5d": 1, "the rest": 1}, "shares_within_0.3_eV_of_the_conduction_band_bottom_percent": {"Br 4p": 70, "Mn 3d": 27, "Ba 5d": 1, "the rest": 2}, "shares_of_the_highest_filled_state_percent": {"Br 4p": 99, "the rest": 1}, "shares_of_the_lowest_empty_state_percent": {"Br 4p": 68, "Mn 3d": 29, "Ba 5d": 1, "the rest": 2}}, "ground_state": {"method": "r²SCAN+U+rVV10", "program": "our DFT code", "energy_above_hull_meV_per_atom": 77, "magnetic_order": "antiferromagnetic"}, "notes_on_the_results": {"notes": ["The highest energy at which Ba 5p holds most of the states is −11.95 eV, and the next band begins 7.15 eV above that.", "The remaining notes are on the crystal's structure and ground state.", "The electrons with a U may settle in several states, and this is the lowest that a search found in this cell."]}, "run_times": {"this_property": ["Our DFT code, r²SCAN+U+rVV10 single point with density of states, 2 runs (28 atoms, 45 k-points, 288-point k-mesh for the density of states, spin-polarised): 10 to 30 min each on 16 vCPUs (Intel Xeon).", "Of these, the runs added for the analysis of the shells (methods run: r²SCAN+U+rVV10) used 8.1 vCPU-hours.", "Of these, the runs added for the analysis of the band edges (methods run: r²SCAN+U+rVV10) used 2.8 vCPU-hours.", "A calculation may also rest on runs that weren't added for it."]}}